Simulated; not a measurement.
{"material": "amorphous Sc₀.₈Zn₀.₂O₁.₄ on GaN", "family": "amorphous insulators on GaN and silicon carbide", "design": {"channel": "GaN", "host": "Sc", "guest": "Zn", "share": 0.2, "nitrogen": 0}, "what": "one periodic stack of amorphous Sc₀.₈Zn₀.₂O₁.₄ and GaN(0001), with two interfaces", "formula": "Ga120Sc40Zn10H18N120O79", "method": "Quenched from the melt with the learned potential PET-MAD, and partly relaxed in r²SCAN with the channel's inner planes held. The barriers use this stack's line-up, HSE06 edges for the channel, and dielectric-dependent PBE0 edges for the vibrating glass. The channel is two mirrored halves, whose backs are capped with hydrogen and face each other across a gap.", "check_against_measurements": {"summary": "Barriers for holes were compared with 18 photoemission values from three groups, mostly of simple oxides on GaN. A change of insulator within one group's values was 0.63 eV off, against 1.03 eV for predicting no change, but among the metal oxides alone it was hardly better than predicting no change. Barriers for electrons failed the same check (1.6 eV off, no better than no change), and oxynitrides, the interface's own dipole and the other properties are unchecked.", "properties": {"barrier for holes": {"bar": "missed, with an error in a change of 0.63 eV, where 0.5 was allowed and predicting no change gives 1.03", "least_change_taken_as_resolved": "0.65 eV"}}, "failed": {"barrier for electrons": "an error in a change of 1.63 eV, against a bar of 0.50 and 1.60 for predicting no change"}}, "known_limit": "Against 12 measured cases on GaN and SiC, ten of this method's conduction edges were within about 0.8 eV, as often high as low. MgO's was about 3 eV too low, and that of an oxide of Al and Ti 1.5 eV too high. So a change in the barrier for electrons between insulators was no better than predicting none.", "caveats": ["By our own rule, a cell is partly crystallised if its cations' strongest Bragg peak is over half a perfect crystal's. Glassy ones have 0.15 to 0.4 of it, and some lie between.", "The hybrid's gaps of these glasses can miss those of real films by about 2 eV either way. Silica's is 9.9 eV against a measured 8.9 (Afanas'ev and Stesmans, 2000), and MgO's barriers on GaN are 2.3 eV for holes and 0.1 for electrons, against a measured 1.2 and 2.8 (Supardan and colleagues, 2019)."], "quench_ps": 13.8, "partly_crystallised": false, "strongest_bragg_peak_of_the_cations": 0.275, "barriers_ev": {"electrons": 1.617, "holes": 0.684}, "r2scan_gap_at_one_k_point_ev": 2.033, "largest_force_left_ev_angstrom": 0.094, "structure_from_learned_potential": {"lattice_angstrom": [[9.567, 5.524, 0.0], [-9.567, 5.524, 0.0], [0.0, 0.0, 50.419]], "sites_fractional": [["Ga", 0.0027, 0.5015, 0.5566], ["Ga", 0.1663, 0.8312, 0.5576], ["Ga", 1.0, 0.0025, 0.5555], ["Ga", 0.167, 0.3345, 0.5566], ["Ga", 0.3327, 0.668, 0.5573], ["Ga", 0.3325, 0.1667, 0.5568], ["Ga", 0.5, 0.4993, 0.5571], ["Ga", 0.6636, 0.8345, 0.5556], ["Ga", 0.4992, 0.0004, 0.5565], ["Ga", 0.6651, 0.3334, 0.5561], ["Ga", 0.8329, 0.67, 0.5562], ["Ga", 0.8342, 0.1684, 0.5565], ["N", 0.1672, 0.6666, 0.5437], ["N", 0.3318, 0.9999, 0.5441], ["N", 0.1675, 0.1683, 0.5437], ["N", 0.3339, 0.5018, 0.5442], ["N", 0.4973, 0.8334, 0.5436], ["N", 0.4987, 0.3325, 0.5437], ["N", 0.665, 0.6669, 0.5438], ["N", 0.832, 0.0011, 0.5434], ["N", 0.6661, 0.1673, 0.5437], ["N", 0.8341, 0.5018, 0.5446], ["N", 0.0015, 0.8347, 0.544], ["N", 0.001, 0.335, 0.5436], ["Ga", 0.167, 0.6668, 0.5052], ["Ga", 0.333, 0.9999, 0.5053], ["Ga", 0.1672, 0.1672, 0.505], ["Ga", 0.3335, 0.5005, 0.5054], ["Ga", 0.4992, 0.8331, 0.505], ["Ga", 0.4996, 0.3331, 0.505], ["Ga", 0.6662, 0.6663, 0.505], ["Ga", 0.8331, 0.0003, 0.5048], ["Ga", 0.6666, 0.1666, 0.5051], ["Ga", 0.8337, 0.5002, 0.5053], ["Ga", 0.0008, 0.8335, 0.5052], ["Ga", 0.0003, 0.3336, 0.505], ["N", 0.0, 0.5, 0.4923], ["N", 0.1667, 0.8333, 0.4923], ["N", 0.0, 0.0, 0.4923], ["N", 0.1667, 0.3333, 0.4923], ["N", 0.3333, 0.6667, 0.4923], ["N", 0.3333, 0.1667, 0.4923], ["N", 0.5, 0.5, 0.4923], ["N", 0.6667, 0.8333, 0.4923], ["N", 0.5, 0.0, 0.4923], ["N", 0.6667, 0.3333, 0.4923], ["N", 0.8333, 0.6667, 0.4923], ["N", 0.8333, 0.1667, 0.4923], ["Ga", 0.0, 0.5, 0.4535], ["Ga", 0.1667, 0.8333, 0.4535], ["Ga", 0.0, 0.0, 0.4535], ["Ga", 0.1667, 0.3333, 0.4535], ["Ga", 0.3333, 0.6667, 0.4535], ["Ga", 0.3333, 0.1667, 0.4535], ["Ga", 0.5, 0.5, 0.4535], ["Ga", 0.6667, 0.8333, 0.4535], ["Ga", 0.5, 0.0, 0.4535], ["Ga", 0.6667, 0.3333, 0.4535], ["Ga", 0.8333, 0.6667, 0.4535], ["Ga", 0.8333, 0.1667, 0.4535], ["N", 0.1667, 0.6667, 0.4408], ["N", 0.3333, 1.0, 0.4408], ["N", 0.1667, 0.1667, 0.4408], ["N", 0.3333, 0.5, 0.4408], ["N", 0.5, 0.8333, 0.4408], ["N", 0.5, 0.3333, 0.4408], ["N", 0.6667, 0.6667, 0.4408], ["N", 0.8333, 1.0, 0.4408], ["N", 0.6667, 0.1667, 0.4408], ["N", 0.8333, 0.5, 0.4408], ["N", 0.0, 0.8333, 0.4408], ["N", 1.0, 0.3333, 0.4408], ["Ga", 0.1667, 0.6667, 0.402], ["Ga", 0.3333, 1.0, 0.402], ["Ga", 0.1667, 0.1667, 0.402], ["Ga", 0.3333, 0.5, 0.402], ["Ga", 0.5, 0.8333, 0.402], ["Ga", 0.5, 0.3333, 0.402], ["Ga", 0.6667, 0.6667, 0.402], ["Ga", 0.8333, 1.0, 0.402], ["Ga", 0.6667, 0.1667, 0.402], ["Ga", 0.8333, 0.5, 0.402], ["Ga", 0.0, 0.8333, 0.402], ["Ga", 1.0, 0.3333, 0.402], ["N", 0.0, 0.5, 0.3893], ["N", 0.1667, 0.8333, 0.3893], ["N", 0.0, 0.0, 0.3893], ["N", 0.1667, 0.3333, 0.3893], ["N", 0.3333, 0.6667, 0.3893], ["N", 0.3333, 0.1667, 0.3893], ["N", 0.5, 0.5, 0.3893], ["N", 0.6667, 0.8333, 0.3893], ["N", 0.5, 0.0, 0.3893], ["N", 0.6667, 0.3333, 0.3893], ["N", 0.8333, 0.6667, 0.3893], ["N", 0.8333, 0.1667, 0.3893], ["Ga", 0.0, 0.5, 0.3504], ["Ga", 0.1667, 0.8333, 0.3504], ["Ga", 0.0, 0.0, 0.3504], ["Ga", 0.1667, 0.3333, 0.3504], ["Ga", 0.3333, 0.6667, 0.3504], ["Ga", 0.3333, 0.1667, 0.3504], ["Ga", 0.5, 0.5, 0.3504], ["Ga", 0.6667, 0.8333, 0.3504], ["Ga", 0.5, 0.0, 0.3504], ["Ga", 0.6667, 0.3333, 0.3504], ["Ga", 0.8333, 0.6667, 0.3504], ["Ga", 0.8333, 0.1667, 0.3504], ["N", 0.1667, 0.6667, 0.3377], ["N", 0.3333, 1.0, 0.3377], ["N", 0.1667, 0.1667, 0.3377], ["N", 0.3333, 0.5, 0.3377], ["N", 0.5, 0.8333, 0.3377], ["N", 0.5, 0.3333, 0.3377], ["N", 0.6667, 0.6667, 0.3377], ["N", 0.8333, 1.0, 0.3377], ["N", 0.6667, 0.1667, 0.3377], ["N", 0.8333, 0.5, 0.3377], ["N", 0.0, 0.8333, 0.3377], ["N", 1.0, 0.3333, 0.3377], ["H", 0.3333, 1.0, 0.3175], ["H", 0.1667, 0.1667, 0.3175], ["H", 0.3333, 0.5, 0.3175], ["H", 0.5, 0.8333, 0.3175], ["H", 0.6667, 0.6667, 0.3175], ["H", 0.6667, 0.1667, 0.3175], ["H", 0.8333, 0.5, 0.3175], ["H", 0.0, 0.8333, 0.3175], ["H", 1.0, 0.3333, 0.3175], ["Ga", 0.0001, 0.5008, 0.9992], ["Ga", 0.1669, 0.8343, 0.9993], ["Ga", 0.0033, 0.0025, 0.001], ["Ga", 0.1688, 0.3377, 0.9992], ["Ga", 0.3326, 0.6644, 0.0006], ["Ga", 0.3402, 0.1726, 0.0007], ["Ga", 0.5018, 0.5027, 0.9984], ["Ga", 0.6696, 0.8337, 0.0002], ["Ga", 0.5025, 0.0018, 0.0066], ["Ga", 0.6675, 0.3359, 0.0007], ["Ga", 0.8397, 0.6709, 0.0007], ["Ga", 0.8352, 0.1675, 0.9979], ["N", 0.1671, 0.6679, 0.0127], ["N", 0.3345, 0.0013, 0.0127], ["N", 0.1701, 0.1705, 0.0125], ["N", 0.3363, 0.5005, 0.0129], ["N", 0.5013, 0.8332, 0.0125], ["N", 0.503, 0.3392, 0.0133], ["N", 0.6685, 0.6664, 0.0124], ["N", 0.835, 0.0014, 0.0129], ["N", 0.6698, 0.1687, 0.0129], ["N", 0.8359, 0.5019, 0.0129], ["N", 0.0045, 0.8374, 0.0134], ["N", 0.0005, 0.3343, 0.0117], ["Ga", 0.1661, 0.6664, 0.0512], ["Ga", 0.3315, 0.9999, 0.0521], ["Ga", 0.1669, 0.1676, 0.0513], ["Ga", 0.3339, 0.4993, 0.0514], ["Ga", 0.5002, 0.8315, 0.0521], ["Ga", 0.5006, 0.335, 0.0516], ["Ga", 0.6666, 0.6658, 0.0512], ["Ga", 0.8338, 0.0005, 0.0513], ["Ga", 0.6694, 0.1689, 0.0521], ["Ga", 0.8343, 0.5007, 0.0514], ["Ga", 0.0004, 0.8338, 0.0517], ["Ga", 0.0003, 0.3336, 0.0508], ["N", 0.0, 0.5, 0.0642], ["N", 0.1667, 0.8333, 0.0642], ["N", 0.0, 0.0, 0.0642], ["N", 0.1667, 0.3333, 0.0642], ["N", 0.3333, 0.6667, 0.0642], ["N", 0.3333, 0.1667, 0.0642], ["N", 0.5, 0.5, 0.0642], ["N", 0.6667, 0.8333, 0.0642], ["N", 0.5, 0.0, 0.0642], ["N", 0.6667, 0.3333, 0.0642], ["N", 0.8333, 0.6667, 0.0642], ["N", 0.8333, 0.1667, 0.0642], ["Ga", 0.0, 0.5, 0.103], ["Ga", 0.1667, 0.8333, 0.103], ["Ga", 0.0, 0.0, 0.103], ["Ga", 0.1667, 0.3333, 0.103], ["Ga", 0.3333, 0.6667, 0.103], ["Ga", 0.3333, 0.1667, 0.103], ["Ga", 0.5, 0.5, 0.103], ["Ga", 0.6667, 0.8333, 0.103], ["Ga", 0.5, 0.0, 0.103], ["Ga", 0.6667, 0.3333, 0.103], ["Ga", 0.8333, 0.6667, 0.103], ["Ga", 0.8333, 0.1667, 0.103], ["N", 0.1667, 0.6667, 0.1157], ["N", 0.3333, 1.0, 0.1157], ["N", 0.1667, 0.1667, 0.1157], ["N", 0.3333, 0.5, 0.1157], ["N", 0.5, 0.8333, 0.1157], ["N", 0.5, 0.3333, 0.1157], ["N", 0.6667, 0.6667, 0.1157], ["N", 0.8333, 1.0, 0.1157], ["N", 0.6667, 0.1667, 0.1157], ["N", 0.8333, 0.5, 0.1157], ["N", 0.0, 0.8333, 0.1157], ["N", 1.0, 0.3333, 0.1157], ["Ga", 0.1667, 0.6667, 0.1545], ["Ga", 0.3333, 1.0, 0.1545], ["Ga", 0.1667, 0.1667, 0.1545], ["Ga", 0.3333, 0.5, 0.1545], ["Ga", 0.5, 0.8333, 0.1545], ["Ga", 0.5, 0.3333, 0.1545], ["Ga", 0.6667, 0.6667, 0.1545], ["Ga", 0.8333, 1.0, 0.1545], ["Ga", 0.6667, 0.1667, 0.1545], ["Ga", 0.8333, 0.5, 0.1545], ["Ga", 0.0, 0.8333, 0.1545], ["Ga", 1.0, 0.3333, 0.1545], ["N", 0.0, 0.5, 0.1672], ["N", 0.1667, 0.8333, 0.1672], ["N", 0.0, 0.0, 0.1672], ["N", 0.1667, 0.3333, 0.1672], ["N", 0.3333, 0.6667, 0.1672], ["N", 0.3333, 0.1667, 0.1672], ["N", 0.5, 0.5, 0.1672], ["N", 0.6667, 0.8333, 0.1672], ["N", 0.5, 0.0, 0.1672], ["N", 0.6667, 0.3333, 0.1672], ["N", 0.8333, 0.6667, 0.1672], ["N", 0.8333, 0.1667, 0.1672], ["Ga", 0.0, 0.5, 0.206], ["Ga", 0.1667, 0.8333, 0.206], ["Ga", 0.0, 0.0, 0.206], ["Ga", 0.1667, 0.3333, 0.206], ["Ga", 0.3333, 0.6667, 0.206], ["Ga", 0.3333, 0.1667, 0.206], ["Ga", 0.5, 0.5, 0.206], ["Ga", 0.6667, 0.8333, 0.206], ["Ga", 0.5, 0.0, 0.206], ["Ga", 0.6667, 0.3333, 0.206], ["Ga", 0.8333, 0.6667, 0.206], ["Ga", 0.8333, 0.1667, 0.206], ["N", 0.1667, 0.6667, 0.2187], ["N", 0.3333, 1.0, 0.2187], ["N", 0.1667, 0.1667, 0.2187], ["N", 0.3333, 0.5, 0.2187], ["N", 0.5, 0.8333, 0.2187], ["N", 0.5, 0.3333, 0.2187], ["N", 0.6667, 0.6667, 0.2187], ["N", 0.8333, 1.0, 0.2187], ["N", 0.6667, 0.1667, 0.2187], ["N", 0.8333, 0.5, 0.2187], ["N", 0.0, 0.8333, 0.2187], ["N", 1.0, 0.3333, 0.2187], ["H", 0.3333, 1.0, 0.239], ["H", 0.1667, 0.1667, 0.239], ["H", 0.3333, 0.5, 0.239], ["H", 0.5, 0.8333, 0.239], ["H", 0.6667, 0.6667, 0.239], ["H", 0.6667, 0.1667, 0.239], ["H", 0.8333, 0.5, 0.239], ["H", 0.0, 0.8333, 0.239], ["H", 1.0, 0.3333, 0.239], ["O", 0.6333, 0.4424, 0.7283], ["O", 0.7976, 0.6197, 0.6843], ["O", 0.327, 0.3331, 0.6364], ["O", 0.1654, 0.8301, 0.963], ["Sc", 0.6473, 0.1807, 0.8114], ["O", 0.8369, 0.3517, 0.6344], ["O", 0.272, 0.622, 0.9139], ["O", 0.0854, 0.6296, 0.7391], ["O", 0.0725, 0.8877, 0.6932], ["O", 0.155, 0.0349, 0.9176], ["O", 0.6066, 0.3446, 0.81], ["Sc", 0.2631, 0.6904, 0.8086], ["Sc", 0.0785, 0.7783, 0.7586], ["O", 0.1852, 0.3445, 0.9622], ["Sc", 0.5266, 0.5578, 0.7282], ["O", 0.4508, 0.8612, 0.7474], ["Sc", 0.5261, 0.3433, 0.9388], ["Sc", 0.001, 0.3319, 0.6165], ["O", 0.6943, 0.2304, 0.6814], ["Sc", 0.3713, 0.98, 0.8456], ["O", 0.0674, 0.3512, 0.6937], ["Sc", 0.4937, 0.3293, 0.6174], ["O", 0.8355, 0.0396, 0.7031], ["O", 0.3037, 0.3032, 0.7958], ["Sc", 0.1993, 0.1799, 0.9464], ["O", 0.2243, 0.2309, 0.6941], ["O", 0.6972, 0.5114, 0.9241], ["O", 0.0085, 0.511, 0.594], ["O", 0.2664, 0.7625, 0.8474], ["O", 0.1467, 0.9826, 0.6363], ["O", 0.2459, 0.9342, 0.7411], ["O", 0.8961, 0.4545, 0.7019], ["O", 0.9909, 0.0052, 0.5922], ["O", 0.8249, 0.1415, 0.9625], ["O", 0.0142, 0.011, 0.9638], ["O", 0.8602, 0.6855, 0.9641], ["O", 0.6625, 0.8381, 0.5925], ["Sc", 0.328, 0.5019, 0.9397], ["Sc", 0.2405, 0.748, 0.8882], ["Zn", 0.5743, 0.1417, 0.8836], ["O", 0.8473, 0.8439, 0.9228], ["Sc", 0.9971, 0.8178, 0.6595], ["O", 0.7971, 0.9711, 0.7665], ["O", 0.2211, 0.8166, 0.7886], ["Sc", 0.4081, 0.2484, 0.8202], ["O", 0.3168, 0.4473, 0.7415], ["Zn", 0.2934, 0.2028, 0.7634], ["O", 0.6646, 0.4753, 0.6403], ["Sc", 0.6374, 0.4232, 0.7711], ["Sc", 0.4023, 0.9905, 0.7709], ["O", 0.1636, 0.3316, 0.5934], ["O", 0.9105, 0.7727, 0.7413], ["O", 0.4023, 0.0739, 0.8095], ["O", 0.5028, 0.5805, 0.6894], ["Zn", 0.2882, 0.7953, 0.7234], ["Sc", 0.1698, 0.6696, 0.6205], ["Sc", 0.2223, 0.0546, 0.7085], ["Sc", 0.84, 0.5184, 0.6116], ["Sc", 0.0304, 0.8502, 0.935], ["Sc", 0.1496, 0.1467, 0.6161], ["Sc", 0.3161, 0.988, 0.6162], ["O", 0.6798, 0.8265, 0.9639], ["O", 0.3587, 0.1908, 0.9648], ["O", 0.8389, 0.1918, 0.5926], ["Sc", 0.7905, 0.4319, 0.6673], ["O", 0.8288, 0.282, 0.7924], ["O", 0.3256, 0.1598, 0.5942], ["O", 0.4351, 0.6907, 0.7966], ["Sc", 0.6744, 0.171, 0.6142], ["O", 0.8461, 0.5182, 0.7646], ["O", 0.0922, 0.7303, 0.9134], ["O", 0.1822, 0.8206, 0.5937], ["O", 0.4963, 0.6724, 0.6395], ["Sc", 0.3448, 0.4904, 0.7806], ["Sc", 0.8461, 0.5819, 0.723], ["Sc", 0.8493, 0.9123, 0.7338], ["O", 0.6582, 0.0154, 0.6385], ["O", 0.4699, 0.2057, 0.7597], ["Sc", 0.5844, 0.8357, 0.7718], ["O", 0.5045, 0.0021, 0.5933], ["Sc", 0.98, 0.4396, 0.769], ["O", 0.1765, 0.4917, 0.6374], ["O", 0.3525, 0.9579, 0.8867], ["O", 0.3375, 0.3244, 0.9201], ["O", 0.4859, 0.4778, 0.5934], ["Sc", 0.6455, 0.6244, 0.6616], ["O", 0.3429, 0.844, 0.6373], ["O", 0.3367, 0.15, 0.8555], ["O", 0.9967, 0.5107, 0.9622], ["O", 0.8311, 0.6805, 0.5933], ["O", 0.5172, 0.2147, 0.9094], ["O", 0.5045, 0.517, 0.9605], ["Zn", 0.7947, 0.1434, 0.7651], ["Zn", 0.4267, 0.7011, 0.6754], ["Sc", 0.144, 0.2878, 0.725], ["O", 0.2694, 0.6904, 0.693], ["Sc", 0.8489, 0.2394, 0.7071], ["O", 0.4162, 0.0899, 0.6981], ["Sc", 0.5195, 0.0561, 0.6688], ["O", 0.6827, 0.1459, 0.7333], ["O", 0.1578, 0.5069, 0.791], ["Sc", 0.7047, 0.6739, 0.9419], ["Zn", 0.5591, 0.2244, 0.7221], ["O", 0.5818, 0.008, 0.7889], ["O", 0.1346, 0.1145, 0.7416], ["Zn", 0.6031, 0.9451, 0.7201], ["O", 0.6634, 0.3392, 0.9651], ["Sc", 0.8359, 0.9889, 0.9465], ["Sc", 0.1667, 0.665, 0.9449], ["Zn", 0.8272, 0.4925, 0.948], ["Sc", 0.3452, 0.5064, 0.6149], ["O", 0.5565, 0.902, 0.684], ["Sc", 0.1815, 0.3251, 0.6648], ["O", 0.4958, 0.1558, 0.6355], ["O", 0.5476, 0.5404, 0.7705], ["Zn", 0.7509, 0.9672, 0.6674], ["O", 0.0322, 0.1962, 0.6403], ["O", 0.6361, 0.7726, 0.7341], ["O", 0.8105, 0.831, 0.6496], ["O", 0.338, 0.6692, 0.5947], ["O", 0.6638, 0.3399, 0.5933], ["O", 0.5884, 0.0971, 0.8496], ["Sc", 0.8266, 0.8462, 0.6089], ["O", 0.9866, 0.6431, 0.6408], ["Sc", 0.3216, 0.1351, 0.8949], ["Sc", 0.5102, 0.8405, 0.6173], ["Zn", 0.0966, 0.5394, 0.701], ["O", 0.9718, 0.2945, 0.7434], ["O", 0.3186, 0.645, 0.9647]]}, "structure_after_r2scan": {"lattice_angstrom": [[9.567, 5.524, 0.0], [-9.567, 5.524, 0.0], [0.0, 0.0, 50.419]], "sites_fractional": [["Ga", 0.0008, 0.5005, 0.5575], ["Ga", 0.1657, 0.8305, 0.5572], ["Ga", 0.9984, 0.0006, 0.5562], ["Ga", 0.1648, 0.3333, 0.5568], ["Ga", 0.3313, 0.6669, 0.5568], ["Ga", 0.3312, 0.1657, 0.5564], ["Ga", 0.4988, 0.4983, 0.5566], ["Ga", 0.6627, 0.8334, 0.555], ["Ga", 0.4986, 0.9998, 0.5562], ["Ga", 0.6648, 0.3326, 0.5562], ["Ga", 0.8317, 0.6673, 0.5558], ["Ga", 0.8342, 0.1686, 0.5572], ["N", 0.1652, 0.665, 0.5438], ["N", 0.3314, 0.9993, 0.5439], ["N", 0.1653, 0.1669, 0.5439], ["N", 0.3321, 0.5003, 0.5441], ["N", 0.4963, 0.8327, 0.5434], ["N", 0.4982, 0.3315, 0.5436], ["N", 0.6644, 0.666, 0.5435], ["N", 0.8318, 0.0012, 0.5437], ["N", 0.6664, 0.1667, 0.5439], ["N", 0.8334, 0.5002, 0.5443], ["N", 0.0004, 0.8339, 0.5441], ["N", 0.9999, 0.3349, 0.5439], ["Ga", 0.1664, 0.6663, 0.5053], ["Ga", 0.333, 0.9998, 0.5053], ["Ga", 0.1667, 0.167, 0.5052], ["Ga", 0.3331, 0.5001, 0.5054], ["Ga", 0.499, 0.8331, 0.5049], ["Ga", 0.4997, 0.333, 0.5051], ["Ga", 0.6661, 0.6662, 0.5049], ["Ga", 0.8334, 0.0008, 0.5051], ["Ga", 0.6668, 0.1666, 0.5053], ["Ga", 0.8338, 0.5, 0.5053], ["Ga", 0.0006, 0.8336, 0.5053], ["Ga", 0.0001, 0.3338, 0.5054], ["N", 0.0, 0.5, 0.4923], ["N", 0.1667, 0.8333, 0.4923], ["N", 0.0, 0.0, 0.4923], ["N", 0.1667, 0.3333, 0.4923], ["N", 0.3333, 0.6667, 0.4923], ["N", 0.3333, 0.1667, 0.4923], ["N", 0.5, 0.5, 0.4923], ["N", 0.6667, 0.8333, 0.4923], ["N", 0.5, 0.0, 0.4923], ["N", 0.6667, 0.3333, 0.4923], ["N", 0.8333, 0.6667, 0.4923], ["N", 0.8333, 0.1667, 0.4923], ["Ga", 0.0, 0.5, 0.4535], ["Ga", 0.1667, 0.8333, 0.4535], ["Ga", 0.0, 0.0, 0.4535], ["Ga", 0.1667, 0.3333, 0.4535], ["Ga", 0.3333, 0.6667, 0.4535], ["Ga", 0.3333, 0.1667, 0.4535], ["Ga", 0.5, 0.5, 0.4535], ["Ga", 0.6667, 0.8333, 0.4535], ["Ga", 0.5, 0.0, 0.4535], ["Ga", 0.6667, 0.3333, 0.4535], ["Ga", 0.8333, 0.6667, 0.4535], ["Ga", 0.8333, 0.1667, 0.4535], ["N", 0.1667, 0.6667, 0.4408], ["N", 0.3333, 1.0, 0.4408], ["N", 0.1667, 0.1667, 0.4408], ["N", 0.3333, 0.5, 0.4408], ["N", 0.5, 0.8333, 0.4408], ["N", 0.5, 0.3333, 0.4408], ["N", 0.6667, 0.6667, 0.4408], ["N", 0.8333, 1.0, 0.4408], ["N", 0.6667, 0.1667, 0.4408], ["N", 0.8333, 0.5, 0.4408], ["N", 0.0, 0.8333, 0.4408], ["N", 1.0, 0.3333, 0.4408], ["Ga", 0.1667, 0.6667, 0.402], ["Ga", 0.3333, 1.0, 0.402], ["Ga", 0.1667, 0.1667, 0.402], ["Ga", 0.3333, 0.5, 0.402], ["Ga", 0.5, 0.8333, 0.402], ["Ga", 0.5, 0.3333, 0.402], ["Ga", 0.6667, 0.6667, 0.402], ["Ga", 0.8333, 1.0, 0.402], ["Ga", 0.6667, 0.1667, 0.402], ["Ga", 0.8333, 0.5, 0.402], ["Ga", 0.0, 0.8333, 0.402], ["Ga", 1.0, 0.3333, 0.402], ["N", 0.0, 0.5, 0.3893], ["N", 0.1667, 0.8333, 0.3893], ["N", 0.0, 0.0, 0.3893], ["N", 0.1667, 0.3333, 0.3893], ["N", 0.3333, 0.6667, 0.3893], ["N", 0.3333, 0.1667, 0.3893], ["N", 0.5, 0.5, 0.3893], ["N", 0.6667, 0.8333, 0.3893], ["N", 0.5, 0.0, 0.3893], ["N", 0.6667, 0.3333, 0.3893], ["N", 0.8333, 0.6667, 0.3893], ["N", 0.8333, 0.1667, 0.3893], ["Ga", 0.0, 0.5, 0.3504], ["Ga", 0.1667, 0.8333, 0.3504], ["Ga", 0.0, 0.0, 0.3504], ["Ga", 0.1667, 0.3333, 0.3504], ["Ga", 0.3333, 0.6667, 0.3504], ["Ga", 0.3333, 0.1667, 0.3504], ["Ga", 0.5, 0.5, 0.3504], ["Ga", 0.6667, 0.8333, 0.3504], ["Ga", 0.5, 0.0, 0.3504], ["Ga", 0.6667, 0.3333, 0.3504], ["Ga", 0.8333, 0.6667, 0.3504], ["Ga", 0.8333, 0.1667, 0.3504], ["N", 0.1667, 0.6667, 0.3377], ["N", 0.3333, 1.0, 0.3377], ["N", 0.1667, 0.1667, 0.3377], ["N", 0.3333, 0.5, 0.3377], ["N", 0.5, 0.8333, 0.3377], ["N", 0.5, 0.3333, 0.3377], ["N", 0.6667, 0.6667, 0.3377], ["N", 0.8333, 1.0, 0.3377], ["N", 0.6667, 0.1667, 0.3377], ["N", 0.8333, 0.5, 0.3377], ["N", 0.0, 0.8333, 0.3377], ["N", 1.0, 0.3333, 0.3377], ["H", 0.3333, 1.0, 0.3175], ["H", 0.1667, 0.1667, 0.3175], ["H", 0.3333, 0.5, 0.3175], ["H", 0.5, 0.8333, 0.3175], ["H", 0.6667, 0.6667, 0.3175], ["H", 0.6667, 0.1667, 0.3175], ["H", 0.8333, 0.5, 0.3175], ["H", 0.0, 0.8333, 0.3175], ["H", 1.0, 0.3333, 0.3175], ["Ga", 0.9977, 0.498, 0.9992], ["Ga", 0.1657, 0.8323, 0.9991], ["Ga", 0.0024, 0.0007, 0.0007], ["Ga", 0.167, 0.3349, 0.9994], ["Ga", 0.3314, 0.6629, 0.0003], ["Ga", 0.339, 0.1706, 1.0], ["Ga", 0.5008, 0.5012, 0.9984], ["Ga", 0.6684, 0.8316, 0.0002], ["Ga", 0.5019, 0.0007, 0.0061], ["Ga", 0.6652, 0.3336, 0.0], ["Ga", 0.838, 0.6689, 0.0006], ["Ga", 0.8342, 0.1657, 0.9976], ["N", 0.1656, 0.6659, 0.0126], ["N", 0.3336, 0.9999, 0.0124], ["N", 0.1696, 0.1683, 0.0124], ["N", 0.3352, 0.499, 0.0128], ["N", 0.5003, 0.8319, 0.0124], ["N", 0.5013, 0.3369, 0.013], ["N", 0.6677, 0.6649, 0.0126], ["N", 0.8343, 0.9996, 0.0128], ["N", 0.6692, 0.1676, 0.0126], ["N", 0.8337, 0.4997, 0.0128], ["N", 0.0033, 0.8355, 0.0131], ["N", 0.9991, 0.3323, 0.0118], ["Ga", 0.1659, 0.6662, 0.0511], ["Ga", 0.3314, 0.9999, 0.0519], ["Ga", 0.1669, 0.1673, 0.0512], ["Ga", 0.3338, 0.4991, 0.0512], ["Ga", 0.5, 0.8314, 0.052], ["Ga", 0.5003, 0.3347, 0.0513], ["Ga", 0.6665, 0.6655, 0.0512], ["Ga", 0.8338, 0.0004, 0.0512], ["Ga", 0.6693, 0.1688, 0.0518], ["Ga", 0.8339, 0.5003, 0.0513], ["Ga", 0.0002, 0.8336, 0.0515], ["Ga", 0.0, 0.3333, 0.0508], ["N", 0.0, 0.5, 0.0642], ["N", 0.1667, 0.8333, 0.0642], ["N", 0.0, 0.0, 0.0642], ["N", 0.1667, 0.3333, 0.0642], ["N", 0.3333, 0.6667, 0.0642], ["N", 0.3333, 0.1667, 0.0642], ["N", 0.5, 0.5, 0.0642], ["N", 0.6667, 0.8333, 0.0642], ["N", 0.5, 0.0, 0.0642], ["N", 0.6667, 0.3333, 0.0642], ["N", 0.8333, 0.6667, 0.0642], ["N", 0.8333, 0.1667, 0.0642], ["Ga", 0.0, 0.5, 0.103], ["Ga", 0.1667, 0.8333, 0.103], ["Ga", 0.0, 0.0, 0.103], ["Ga", 0.1667, 0.3333, 0.103], ["Ga", 0.3333, 0.6667, 0.103], ["Ga", 0.3333, 0.1667, 0.103], ["Ga", 0.5, 0.5, 0.103], ["Ga", 0.6667, 0.8333, 0.103], ["Ga", 0.5, 0.0, 0.103], ["Ga", 0.6667, 0.3333, 0.103], ["Ga", 0.8333, 0.6667, 0.103], ["Ga", 0.8333, 0.1667, 0.103], ["N", 0.1667, 0.6667, 0.1157], ["N", 0.3333, 1.0, 0.1157], ["N", 0.1667, 0.1667, 0.1157], ["N", 0.3333, 0.5, 0.1157], ["N", 0.5, 0.8333, 0.1157], ["N", 0.5, 0.3333, 0.1157], ["N", 0.6667, 0.6667, 0.1157], ["N", 0.8333, 1.0, 0.1157], ["N", 0.6667, 0.1667, 0.1157], ["N", 0.8333, 0.5, 0.1157], ["N", 0.0, 0.8333, 0.1157], ["N", 1.0, 0.3333, 0.1157], ["Ga", 0.1667, 0.6667, 0.1545], ["Ga", 0.3333, 1.0, 0.1545], ["Ga", 0.1667, 0.1667, 0.1545], ["Ga", 0.3333, 0.5, 0.1545], ["Ga", 0.5, 0.8333, 0.1545], ["Ga", 0.5, 0.3333, 0.1545], ["Ga", 0.6667, 0.6667, 0.1545], ["Ga", 0.8333, 1.0, 0.1545], ["Ga", 0.6667, 0.1667, 0.1545], ["Ga", 0.8333, 0.5, 0.1545], ["Ga", 0.0, 0.8333, 0.1545], ["Ga", 1.0, 0.3333, 0.1545], ["N", 0.0, 0.5, 0.1672], ["N", 0.1667, 0.8333, 0.1672], ["N", 0.0, 0.0, 0.1672], ["N", 0.1667, 0.3333, 0.1672], ["N", 0.3333, 0.6667, 0.1672], ["N", 0.3333, 0.1667, 0.1672], ["N", 0.5, 0.5, 0.1672], ["N", 0.6667, 0.8333, 0.1672], ["N", 0.5, 0.0, 0.1672], ["N", 0.6667, 0.3333, 0.1672], ["N", 0.8333, 0.6667, 0.1672], ["N", 0.8333, 0.1667, 0.1672], ["Ga", 0.0, 0.5, 0.206], ["Ga", 0.1667, 0.8333, 0.206], ["Ga", 0.0, 0.0, 0.206], ["Ga", 0.1667, 0.3333, 0.206], ["Ga", 0.3333, 0.6667, 0.206], ["Ga", 0.3333, 0.1667, 0.206], ["Ga", 0.5, 0.5, 0.206], ["Ga", 0.6667, 0.8333, 0.206], ["Ga", 0.5, 0.0, 0.206], ["Ga", 0.6667, 0.3333, 0.206], ["Ga", 0.8333, 0.6667, 0.206], ["Ga", 0.8333, 0.1667, 0.206], ["N", 0.1667, 0.6667, 0.2187], ["N", 0.3333, 1.0, 0.2187], ["N", 0.1667, 0.1667, 0.2187], ["N", 0.3333, 0.5, 0.2187], ["N", 0.5, 0.8333, 0.2187], ["N", 0.5, 0.3333, 0.2187], ["N", 0.6667, 0.6667, 0.2187], ["N", 0.8333, 1.0, 0.2187], ["N", 0.6667, 0.1667, 0.2187], ["N", 0.8333, 0.5, 0.2187], ["N", 0.0, 0.8333, 0.2187], ["N", 1.0, 0.3333, 0.2187], ["H", 0.3333, 1.0, 0.239], ["H", 0.1667, 0.1667, 0.239], ["H", 0.3333, 0.5, 0.239], ["H", 0.5, 0.8333, 0.239], ["H", 0.6667, 0.6667, 0.239], ["H", 0.6667, 0.1667, 0.239], ["H", 0.8333, 0.5, 0.239], ["H", 0.0, 0.8333, 0.239], ["H", 1.0, 0.3333, 0.239], ["O", 0.583, 0.3746, 0.7278], ["O", 0.7231, 0.5574, 0.6894], ["O", 0.3274, 0.3303, 0.6355], ["O", 0.1612, 0.8254, 0.9628], ["Sc", 0.6302, 0.1326, 0.8097], ["O", 0.8268, 0.346, 0.6361], ["O", 0.2503, 0.5956, 0.9142], ["O", 0.0319, 0.562, 0.74], ["O", 0.0158, 0.8758, 0.6945], ["O", 0.1477, 0.024, 0.9175], ["O", 0.5795, 0.2908, 0.8089], ["Sc", 0.2402, 0.6426, 0.8074], ["Sc", 0.0644, 0.7352, 0.7561], ["O", 0.1788, 0.3359, 0.9627], ["Sc", 0.4959, 0.505, 0.7235], ["O", 0.4418, 0.8267, 0.7429], ["Sc", 0.5189, 0.3341, 0.9371], ["Sc", 0.9997, 0.3314, 0.6191], ["O", 0.6609, 0.1912, 0.682], ["Sc", 0.3671, 0.9356, 0.8461], ["O", 0.0622, 0.332, 0.6942], ["Sc", 0.4898, 0.3248, 0.6161], ["O", 0.8163, 0.009, 0.7007], ["O", 0.2965, 0.2629, 0.7936], ["Sc", 0.1963, 0.176, 0.9452], ["O", 0.2164, 0.203, 0.6947], ["O", 0.691, 0.5042, 0.9233], ["O", 0.0031, 0.5096, 0.5948], ["O", 0.2491, 0.7208, 0.8467], ["O", 0.1494, 0.9856, 0.637], ["O", 0.2229, 0.8931, 0.739], ["O", 0.8704, 0.4202, 0.6992], ["O", 0.9855, 0.9982, 0.5929], ["O", 0.8227, 0.1374, 0.9623], ["O", 0.0106, 0.0061, 0.9635], ["O", 0.8546, 0.6791, 0.9639], ["O", 0.6582, 0.8331, 0.5917], ["Sc", 0.3218, 0.4927, 0.9403], ["Sc", 0.2099, 0.7039, 0.8873], ["Zn", 0.5792, 0.1512, 0.8795], ["O", 0.8403, 0.8366, 0.9227], ["Sc", 0.996, 0.8263, 0.6575], ["O", 0.7711, 0.919, 0.7595], ["O", 0.2012, 0.7667, 0.7861], ["Sc", 0.384, 0.1909, 0.819], ["O", 0.2909, 0.407, 0.7399], ["Zn", 0.2632, 0.1453, 0.7628], ["O", 0.6567, 0.4708, 0.6393], ["Sc", 0.5888, 0.3676, 0.7701], ["Sc", 0.3844, 0.9375, 0.7699], ["O", 0.1581, 0.3286, 0.5936], ["O", 0.8855, 0.7169, 0.7415], ["O", 0.3834, 0.0164, 0.8098], ["O", 0.4304, 0.5137, 0.6845], ["Zn", 0.3154, 0.8232, 0.7138], ["Sc", 0.1643, 0.6686, 0.6207], ["Sc", 0.1939, 0.0199, 0.7085], ["Sc", 0.8357, 0.5167, 0.6138], ["Sc", 0.0218, 0.8397, 0.9354], ["Sc", 0.1463, 0.1491, 0.6166], ["Sc", 0.3151, 0.9888, 0.6152], ["O", 0.6772, 0.8218, 0.964], ["O", 0.3539, 0.1829, 0.9638], ["O", 0.8396, 0.193, 0.5933], ["Sc", 0.7395, 0.3871, 0.669], ["O", 0.8135, 0.2271, 0.7927], ["O", 0.322, 0.157, 0.5935], ["O", 0.4099, 0.651, 0.7931], ["Sc", 0.6719, 0.1675, 0.6143], ["O", 0.7885, 0.4363, 0.7636], ["O", 0.076, 0.7124, 0.9138], ["O", 0.183, 0.8217, 0.5931], ["O", 0.4895, 0.665, 0.6384], ["Sc", 0.3225, 0.4488, 0.7786], ["Sc", 0.8081, 0.5212, 0.7256], ["Sc", 0.8353, 0.857, 0.7277], ["O", 0.6512, 0.0048, 0.6379], ["O", 0.4384, 0.1464, 0.7598], ["Sc", 0.5641, 0.778, 0.766], ["O", 0.5025, 0.0001, 0.5929], ["Sc", 0.9497, 0.3886, 0.769], ["O", 0.1767, 0.4983, 0.6366], ["O", 0.335, 0.9104, 0.8872], ["O", 0.3373, 0.3318, 0.9219], ["O", 0.4805, 0.4738, 0.5925], ["Sc", 0.6171, 0.598, 0.6622], ["O", 0.3442, 0.8477, 0.6372], ["O", 0.3288, 0.1026, 0.8557], ["O", 0.9911, 0.5052, 0.9624], ["O", 0.8252, 0.6725, 0.5926], ["O", 0.5085, 0.1987, 0.9071], ["O", 0.504, 0.514, 0.9609], ["Zn", 0.7691, 0.0908, 0.7639], ["Zn", 0.3918, 0.6685, 0.6736], ["Sc", 0.1168, 0.2483, 0.7251], ["O", 0.2376, 0.6707, 0.6903], ["Sc", 0.8317, 0.2103, 0.7057], ["O", 0.381, 0.0231, 0.6975], ["Sc", 0.4957, 0.0168, 0.6658], ["O", 0.6675, 0.1107, 0.7318], ["O", 0.1339, 0.4587, 0.7902], ["Sc", 0.6977, 0.6663, 0.9419], ["Zn", 0.5331, 0.1716, 0.7214], ["O", 0.5672, 0.9609, 0.7865], ["O", 0.1074, 0.0707, 0.7407], ["Zn", 0.6072, 0.9152, 0.7175], ["O", 0.6575, 0.3336, 0.9644], ["Sc", 0.8318, 0.9828, 0.9466], ["Sc", 0.1614, 0.6582, 0.9453], ["Zn", 0.822, 0.4868, 0.9477], ["Sc", 0.3386, 0.5014, 0.6142], ["O", 0.5346, 0.8662, 0.682], ["Sc", 0.2058, 0.3293, 0.6682], ["O", 0.4937, 0.1525, 0.6353], ["O", 0.5256, 0.5121, 0.7666], ["Zn", 0.7353, 0.9425, 0.6655], ["O", 0.043, 0.2044, 0.6417], ["O", 0.6186, 0.7214, 0.7266], ["O", 0.7988, 0.8083, 0.6488], ["O", 0.3354, 0.6674, 0.5939], ["O", 0.6623, 0.3362, 0.5932], ["O", 0.585, 0.0676, 0.8495], ["Sc", 0.8175, 0.834, 0.6084], ["O", 0.9882, 0.6573, 0.6393], ["Sc", 0.3091, 0.0744, 0.8945], ["Sc", 0.5054, 0.8326, 0.616], ["Zn", 0.0793, 0.5142, 0.7042], ["O", 0.9463, 0.2514, 0.7422], ["O", 0.3169, 0.6442, 0.9645]]}, "definitions": "The barrier for holes is the channel's valence edge less the insulator's, and that for electrons is the insulator's conduction edge less the channel's. By our own rule, the glass's valence edge passes over one filled level for every 20 anions, which in oxides usually puts it 0.2 to 0.7 eV under the highest, and with nitrogen can put it further. Its conduction edge passes over up to as many empty levels that are spread over fewer than ten atoms.", "run_times": ["r²SCAN and HSE06 on the channel's crystal (4 atoms): 11 s on 16 vCPUs (Intel Xeon).", "melt, quench and vibrations of the glass with PET-MAD, 6 runs (108 atoms): 1,320 to 2,812 s each on 4 vCPUs (AMD EPYC, Intel Xeon).", "r²SCAN relaxation of the glass in the DFT code, 6 runs (108 atoms): 147 to 387 s each on 16 vCPUs (AMD EPYC, Intel Xeon).", "levels of the glass in the DFT code, once with HSE06 and twice with dielectric-dependent PBE0, 6 runs (108 atoms): 472 to 803 s each on 16 vCPUs (Intel Xeon).", "melt and quench of the insulator on the channel with PET-MAD, 10 runs (297 atoms): 1,403 to 1,915 s each on 16 vCPUs (AMD EPYC).", "r²SCAN relaxation of the stack in the DFT code, 10 runs (387 atoms): 379 to 889 s each on 16 vCPUs (Intel Xeon)."]}